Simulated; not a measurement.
{"formula": "Rb3TlF6", "space_group": "I4/mmm", "property": "refractive index and optical absorption", "method": {"name": "r²SCAN by independent particles, moved to HSE06's gap, without excitons, local fields, phonons or spin–orbit coupling", "program": "dft", "known_error": "In our tests on 54 crystals with direct gaps over 1.2 eV, it missed the refractive index measured below the gap by 3% on average, while Abbe numbers were about a quarter too high, and absorption near the edge was often only half the measured."}, "notes": ["If p, d or f levels of Tl form a band edge, spin–orbit coupling mixes them, which can brighten a weak or forbidden transition, though not one that parity forbids, and can shrink the spread between polarisations.", "The onsets rest on HSE06's gap, which is too narrow in such halides, and leave out excitons, which lower a real edge and so take back part of that error. In our tests on five, that gap lay from 1.5 eV under the measured edge of absorption to 0.3 above it.", "Coordinates of k are in the reciprocal axes of the conventional cell.", "The remaining notes are on the crystal's structure and ground state.", "A real form can lie above another if it is made at high pressure or temperature. DFT can also misrank two forms, as r²SCAN puts rutile above anatase, and hcp Co above bcc.", "The gap of a halide in r²SCAN is typically 25 to 35% too narrow, by our tests."], "structure": {"cell": {"a": 6.819, "c": 9.742}, "sites": [["Rb", "2a", 0, 0, 0], ["Rb", "4d", 0, 0.5, 0.25], ["Tl", "2b", 0, 0, 0.5], ["F", "4e", 0, 0, 0.269], ["F", "8j", 0.1876, 0.5, 0]], "relaxed_in": "r²SCAN", "starting_structure": "a calculated one from the Materials Project"}, "values": {"refractive_index_at_long_wavelengths": 1.44, "electronic_permittivity": 2.07, "refractive_index_at_589_nm": 1.45, "refractive_index_at_589_nm_by_polarisation": {"across c": 1.45, "along c": 1.44}, "birefringence_at_long_wavelengths": 0.006, "birefringence_at_589_nm": 0.008, "abbe_number": 55, "onset_of_direct_absorption_at_1_per_μm_eV": 5.87, "onset_above_band_gap_eV": 0.94, "onset_of_direct_absorption_at_10_per_μm_eV": 6.14, "direct_absorption_at_589_nm_per_μm": 0, "efficiency_of_an_ideal_solar_cell_0.5_μm_thick_by_direct_absorption_percent": 0.0}, "ground_state": {"method": "r²SCAN", "program": "dft", "energy_above_hull_meV_per_atom": 103, "magnetic_order": "none"}, "notes_on_the_results": {"notes": ["Every transition is moved up by 1.25 eV, which makes the least direct gap 5.87 eV, as in HSE06. The band gap in HSE06 is 4.93 eV, and without phonons nothing is absorbed between the two.", "The transition across r²SCAN's least direct gap, at a point near k = (0.17, 0.17, 0), is weak: its Kane energy 2|p|²/m is 0.49 eV, as a mean over polarisations (0.73 across c and 0.00 along c). The first transition at that point whose mean Kane energy is 1 eV or more lies 0.83 eV higher.", "Some polarisation reaches 1 per μm at 5.87 eV, and at 6.09 eV all of them do, a spread of 0.23 eV. By axis, it is first reached at 5.87 eV across c and 6.09 eV along c.", "Up to 13 eV, the mean ε₂, smoothed, has peaks of 1.5 at 7.3 eV, 0.85 at 8.3 eV and 1.3 at 11.4 eV.", "The remaining notes are on the crystal's structure and ground state.", "The crystal lies 103 meV per atom above another structure of this formula, one built by analogy with a form of Rb₃TlCl₆, in space group P2_1/c."]}, "run_times": {"this_property": ["HSE06 single point with band energies (10 atoms, 3×3×3 k-mesh, bands at 4 k-points): 14 s on 16 vCPUs (AMD EPYC).", "r²SCAN single point with independent-particle optics, 2 runs (10 atoms, 75 k-points): 8 s (1 k-point for the optics, 25 empty bands) and 50 s (43 empty bands) on 4 vCPUs (AMD EPYC).", "Together these used 7.6 vCPU-minutes."]}}